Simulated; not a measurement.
{"formula": "AgAsSeS", "space_group": "Pm", "property": "surface energy and work function", "of": {"face": "(0 1 0)", "termination": "half a plane of AgSe, with AsS at 1.88 Å beneath it as cut"}, "method": {"name": "r²SCAN on a slab", "program": "dft", "known_error": "In our r²SCAN tests, work functions were 0.2 eV too low on average and up to 0.7 (37 faces of 16 crystals), and five elements' mean surface energies within 21% of measurement; compounds' are untested."}, "notes": ["The surface stress is rough: in our test on one face of a metal, it went from 0.8 to 1.9 N/m with the mesh and the thickness.", "The cut leaves half of one plane on each side, and a face that ends in a whole plane can have very different values.", "The cut breaks 8.5 Ag–S (2.70 to 2.90 Å) and 4.2 As–Se (2.53 Å) bonds per nm², besides 4.2 Ag–Se (3.32 Å) contacts, for the two new faces together.", "The slab is bare and stoichiometric. A learned potential (PET-OMat) chose its cut and starting positions, from which r²SCAN relaxed it, with its middle held. A reconstruction may have been missed, and no other thickness was tried.", "The remaining notes are on the crystal's structure and ground state.", "r²SCAN puts Cu's and Ag's filled d levels too high, so such a compound's gap is typically 0.6 to 1.1 eV too narrow, and can close."], "caution": "Some of these results are doubtful; see the notes after them.", "structure": {"cell": {"a": 3.994, "b": 3.764, "c": 5.938, "beta": 94.25}, "sites": [["Ag", "1a", 0, 0, 0], ["As", "1b", 0.5032, 0.5, 0.538], ["Se", "1a", 0.0914, 0, 0.4492], ["S", "1b", 0.5257, 0.5, 0.9071]], "relaxed_in": "r²SCAN", "starting_structure": "a calculated one from the Alexandria database", "slab": {"atoms": 32, "thickness_A": 15.1, "surface_cell": {"a": 6.91, "b": 7.4, "gamma": 67.8}}}, "values": {"surface_energy_J_per_m2": 0.34, "work_function_eV": null, "tensile_surface_stress_averaged_over_directions_N_per_m": 0.2, "outer_atoms_move_out_from_slab_middle_A": {"Ag": -1.12, "Se": -0.09}}, "ground_state": {"method": "r²SCAN", "program": "dft", "energy_above_hull_meV_per_atom": 23, "magnetic_order": "none"}, "notes_on_the_results": {"notes": ["The crystal has next to no gap, but the slab has one of 0.24 eV, and its Fermi level is taken at the middle of that. So its levels are unreliable, and aren't given as values.", "Relaxing forms new Ag–Ag bonds of 2.85 Å.", "It moves Ag atoms by up to 1.2 Å, so the values are of a face that has rearranged, and may no longer end as it was cut.", "The atoms of so soft a crystal can stay where the learned potential left them, with forces under the limit, so the outer atoms' moves are unsure.", "Another cut of this face gives 0.25 J/m²."]}, "run_times": {"this_property": ["The learned potential PET-OMat, first guess at the structure, which DFT may not use (4 atoms): 8 s on 4 vCPUs (AMD EPYC).", "The learned potential PET-OMat, screening and relaxations of candidate slabs, 3 runs (at most 112 atoms): from 45 s (1 face) to 3.4 min (12 faces) on 16 vCPUs, summing to 6.0 min.", "r²SCAN relaxation in a fixed cell, 5 runs (cell with vacuum): from 58 s (32 atoms, 35 k-points, 6 steps) to 5.2 min (32 atoms, 36 k-points, 9 steps) on 16 vCPUs, summing to 12 min.", "r²SCAN single point, 10 runs: from 14 s (8 atoms, 1,088 k-points) to 77 s (32 atoms, 64 k-points, cell with vacuum) on 16 vCPUs, summing to 6.2 min.", "r²SCAN single point with band energies, 3 runs (cell with vacuum): from 24 s (16 atoms, 150 k-points, bands at 33 k-points) to 91 s (32 atoms, 70 k-points, bands at 29 k-points) on 16 vCPUs (AMD EPYC), summing to 3.1 min.", "Together these used 7.2 vCPU-hours.", "These runs were for 5 cuts of its faces together."]}}